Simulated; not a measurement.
{"series": "A film of wurtzite Al₀.₆₇Sc₀.₃₃N (0001), 8 cation planes thick, at the polar bulk's lattice, between Pt(111) electrodes", "what_changes": "the amount of N at the top face", "about": "These values are gathered from the members' own records, and the series may have further members that aren't given here. A pair of members is compared in the methods that have both. The methods disagree on it if two put it in opposite orders, each by more than any stated margin, and it's otherwise too close to tell if one is within that margin. Signs are counted likewise. A percentage is null where the mean size is within the margin. Agreement between methods doesn't show that they're right.", "quantities": [{"quantity": "the electron barrier at the top electrode, with the polarisation pointing towards it, with HSE06's band edges, in eV", "methods_and_checks": ["Each is a shorted, periodic stack at 0 K, relaxed in r²SCAN+rVV10 in VASP from one domain, with interfaces that the learned potential PET-MAD proposed. The other methods are single points on that structure. The electrodes are strained onto the film, by amounts and in cells that can differ between members. An alloy is one ordered arrangement. A stack with an electrode of pure Fe, Co or Ni has collinear spin, and any other has no spin, even if it's magnetic. A barrier is the distance from the Fermi level to the film's band edge, extrapolated to its outermost cations along the straight line of the electrostatic potential at its middle's atoms, whose slope is the field. In a polar (001) fluorite that line is fitted with a tail from each face, which falls to 31% a plane, so its field is the one that the middle would have without the faces' distortions. The values with HSE06's edges are r²SCAN+rVV10's, moved by HSE06's shift of the edge in the film's bulk, so for one bulk their changes are r²SCAN+rVV10's own. These ideal interfaces miss our marks against measured ones, which are rough, oxidised and full of defects. Our 52 barriers with HSE06's edges are a mean of 0.6 eV (28%) off, counting three that we couldn't calculate as wholly wrong, and their changes between electrodes 0.47 eV (94%), with 71% of signs right. In GaN the Fermi level always came out too near the valence band, by up to 1.2 eV. In our own tests, HSE06 in the whole stack differed from its edges alone by a mean of 0.15 eV, and by up to 0.7 (25%). An electrode twice as thick moved two stacks' barriers by up to 0.07 eV (3%), and Quantum ESPRESSO matched VASP's PBEsol barriers to a mean of 0.01 eV (under 1%). Faces of nearly the same energy can have very different barriers, and the search can miss a lower one. Between HfO₂, Hf₀.₅Zr₀.₅O₂ and ZrO₂ on one electrode, beyond the usual shift between those films, 30% of the barriers differed by over 0.25 eV (14% of their mean), and the worst by 2.5 eV, which can reverse the change on switching. So such a difference may come from the face that was found, and not from the film or electrode."], "members": [{"member": "1/3 N removed for each outermost cation", "note": "It has doubts on a band edge that may pin a lower method.", "HSE06's edges on r²SCAN+rVV10's line-up": 0.66}, {"member": "no change", "HSE06's edges on r²SCAN+rVV10's line-up": 2.56}, {"member": "1/3 N added for each outermost cation", "HSE06's edges on r²SCAN+rVV10's line-up": 2.52}, {"member": "2/3 N added for each outermost cation", "note": "It has doubts on a distorted electrode.", "HSE06's edges on r²SCAN+rVV10's line-up": 2.56}, {"member": "1 N added for each outermost cation", "HSE06's edges on r²SCAN+rVV10's line-up": 2.08}]}, {"quantity": "the electron barrier at the top electrode, with the polarisation pointing towards it, in eV", "methods_and_checks": ["Each is a shorted, periodic stack at 0 K, relaxed in r²SCAN+rVV10 in VASP from one domain, with interfaces that the learned potential PET-MAD proposed. The other methods are single points on that structure. The electrodes are strained onto the film, by amounts and in cells that can differ between members. An alloy is one ordered arrangement. A stack with an electrode of pure Fe, Co or Ni has collinear spin, and any other has no spin, even if it's magnetic. A barrier is the distance from the Fermi level to the film's band edge, extrapolated to its outermost cations along the straight line of the electrostatic potential at its middle's atoms, whose slope is the field. In a polar (001) fluorite that line is fitted with a tail from each face, which falls to 31% a plane, so its field is the one that the middle would have without the faces' distortions. These ideal interfaces miss our marks against measured ones, which are rough, oxidised and full of defects. Our 52 barriers with HSE06's edges are a mean of 0.6 eV (28%) off, counting three that we couldn't calculate as wholly wrong, and their changes between electrodes 0.47 eV (94%), with 71% of signs right. In GaN the Fermi level always came out too near the valence band, by up to 1.2 eV. In our own tests, HSE06 in the whole stack differed from its edges alone by a mean of 0.15 eV, and by up to 0.7 (25%). An electrode twice as thick moved two stacks' barriers by up to 0.07 eV (3%), and Quantum ESPRESSO matched VASP's PBEsol barriers to a mean of 0.01 eV (under 1%). Faces of nearly the same energy can have very different barriers, and the search can miss a lower one. Between HfO₂, Hf₀.₅Zr₀.₅O₂ and ZrO₂ on one electrode, beyond the usual shift between those films, 30% of the barriers differed by over 0.25 eV (14% of their mean), and the worst by 2.5 eV, which can reverse the change on switching. So such a difference may come from the face that was found, and not from the film or electrode."], "members": [{"member": "1/3 N removed for each outermost cation", "note": "It has doubts on a band edge that may pin a lower method.", "r²SCAN+rVV10": 0.32, "RPBE": 0.19, "TASK": 0.61}, {"member": "no change", "r²SCAN+rVV10": 2.22, "PBEsol": 1.88, "LDA": 1.83, "RPBE": 1.98, "TASK": 2.73}, {"member": "1/3 N added for each outermost cation", "r²SCAN+rVV10": 2.18, "PBEsol": 1.85, "LDA": 1.8, "RPBE": 1.94, "TASK": 2.66}, {"member": "2/3 N added for each outermost cation", "note": "It has doubts on a distorted electrode.", "r²SCAN+rVV10": 2.22, "PBEsol": 1.87, "LDA": 1.83, "RPBE": 1.97, "TASK": 2.72}, {"member": "1 N added for each outermost cation", "r²SCAN+rVV10": 1.75, "PBEsol": 1.44, "LDA": 1.41, "RPBE": 1.52, "TASK": 2.2}]}, {"quantity": "the electron barrier at the top electrode, with the polarisation pointing away from it, with HSE06's band edges, in eV", "methods_and_checks": ["Each is a shorted, periodic stack at 0 K, relaxed in r²SCAN+rVV10 in VASP from one domain, with interfaces that the learned potential PET-MAD proposed. The other methods are single points on that structure. The electrodes are strained onto the film, by amounts and in cells that can differ between members. An alloy is one ordered arrangement. A stack with an electrode of pure Fe, Co or Ni has collinear spin, and any other has no spin, even if it's magnetic. A barrier is the distance from the Fermi level to the film's band edge, extrapolated to its outermost cations along the straight line of the electrostatic potential at its middle's atoms, whose slope is the field. In a polar (001) fluorite that line is fitted with a tail from each face, which falls to 31% a plane, so its field is the one that the middle would have without the faces' distortions. The values with HSE06's edges are r²SCAN+rVV10's, moved by HSE06's shift of the edge in the film's bulk, so for one bulk their changes are r²SCAN+rVV10's own. These ideal interfaces miss our marks against measured ones, which are rough, oxidised and full of defects. Our 52 barriers with HSE06's edges are a mean of 0.6 eV (28%) off, counting three that we couldn't calculate as wholly wrong, and their changes between electrodes 0.47 eV (94%), with 71% of signs right. In GaN the Fermi level always came out too near the valence band, by up to 1.2 eV. In our own tests, HSE06 in the whole stack differed from its edges alone by a mean of 0.15 eV, and by up to 0.7 (25%). An electrode twice as thick moved two stacks' barriers by up to 0.07 eV (3%), and Quantum ESPRESSO matched VASP's PBEsol barriers to a mean of 0.01 eV (under 1%). Faces of nearly the same energy can have very different barriers, and the search can miss a lower one. Between HfO₂, Hf₀.₅Zr₀.₅O₂ and ZrO₂ on one electrode, beyond the usual shift between those films, 30% of the barriers differed by over 0.25 eV (14% of their mean), and the worst by 2.5 eV, which can reverse the change on switching. So such a difference may come from the face that was found, and not from the film or electrode."], "members": [{"member": "1/3 N removed for each outermost cation", "note": "It has doubts on a band edge that may pin a lower method.", "HSE06's edges on r²SCAN+rVV10's line-up": 1.97}, {"member": "no change", "HSE06's edges on r²SCAN+rVV10's line-up": 2.21}, {"member": "1/3 N added for each outermost cation", "HSE06's edges on r²SCAN+rVV10's line-up": 2.61}, {"member": "2/3 N added for each outermost cation", "note": "It has doubts on a distorted electrode.", "HSE06's edges on r²SCAN+rVV10's line-up": 2.67}, {"member": "1 N added for each outermost cation", "HSE06's edges on r²SCAN+rVV10's line-up": 2.58}]}, {"quantity": "the electron barrier at the top electrode, with the polarisation pointing away from it, in eV", "methods_and_checks": ["Each is a shorted, periodic stack at 0 K, relaxed in r²SCAN+rVV10 in VASP from one domain, with interfaces that the learned potential PET-MAD proposed. The other methods are single points on that structure. The electrodes are strained onto the film, by amounts and in cells that can differ between members. An alloy is one ordered arrangement. A stack with an electrode of pure Fe, Co or Ni has collinear spin, and any other has no spin, even if it's magnetic. A barrier is the distance from the Fermi level to the film's band edge, extrapolated to its outermost cations along the straight line of the electrostatic potential at its middle's atoms, whose slope is the field. In a polar (001) fluorite that line is fitted with a tail from each face, which falls to 31% a plane, so its field is the one that the middle would have without the faces' distortions. These ideal interfaces miss our marks against measured ones, which are rough, oxidised and full of defects. Our 52 barriers with HSE06's edges are a mean of 0.6 eV (28%) off, counting three that we couldn't calculate as wholly wrong, and their changes between electrodes 0.47 eV (94%), with 71% of signs right. In GaN the Fermi level always came out too near the valence band, by up to 1.2 eV. In our own tests, HSE06 in the whole stack differed from its edges alone by a mean of 0.15 eV, and by up to 0.7 (25%). An electrode twice as thick moved two stacks' barriers by up to 0.07 eV (3%), and Quantum ESPRESSO matched VASP's PBEsol barriers to a mean of 0.01 eV (under 1%). Faces of nearly the same energy can have very different barriers, and the search can miss a lower one. Between HfO₂, Hf₀.₅Zr₀.₅O₂ and ZrO₂ on one electrode, beyond the usual shift between those films, 30% of the barriers differed by over 0.25 eV (14% of their mean), and the worst by 2.5 eV, which can reverse the change on switching. So such a difference may come from the face that was found, and not from the film or electrode."], "members": [{"member": "1/3 N removed for each outermost cation", "note": "It has doubts on a band edge that may pin a lower method.", "r²SCAN+rVV10": 1.63, "PBEsol": 1.34, "LDA": 1.31, "RPBE": 1.45, "TASK": 2.06}, {"member": "no change", "r²SCAN+rVV10": 1.87, "PBEsol": 1.55, "LDA": 1.52, "RPBE": 1.66, "TASK": 2.36}, {"member": "1/3 N added for each outermost cation", "r²SCAN+rVV10": 2.27, "PBEsol": 1.9, "LDA": 1.87, "RPBE": 2.02, "TASK": 2.79}, {"member": "2/3 N added for each outermost cation", "note": "It has doubts on a distorted electrode.", "r²SCAN+rVV10": 2.33, "PBEsol": 1.97, "LDA": 1.94, "RPBE": 2.09, "TASK": 2.84}, {"member": "1 N added for each outermost cation", "r²SCAN+rVV10": 2.25, "PBEsol": 1.88, "LDA": 1.85, "RPBE": 2.01, "TASK": 2.78}], "agreement": {"all methods": {"on_each_member's_sign": {"agree": 5, "disagree": 0}, "on_each_pair's_order": {"agree": 8, "disagree": 0}}, "PBEsol against r²SCAN+rVV10": {"on_each_member's_sign": {"agree": 5, "disagree": 0}, "on_each_pair's_order": {"agree": 9, "disagree": 0}, "mean_difference": -0.342, "mean_absolute_difference_as_percent_of_the_mean_size": 16.5, "mean_absolute_difference_in_changes_between_members_as_percent_of_their_mean_size": 11.7}, "LDA against r²SCAN+rVV10": {"on_each_member's_sign": {"agree": 5, "disagree": 0}, "on_each_pair's_order": {"agree": 9, "disagree": 0}, "mean_difference": -0.372, "mean_absolute_difference_as_percent_of_the_mean_size": 18.0, "mean_absolute_difference_in_changes_between_members_as_percent_of_their_mean_size": 11.7}, "RPBE against r²SCAN+rVV10": {"on_each_member's_sign": {"agree": 5, "disagree": 0}, "on_each_pair's_order": {"agree": 9, "disagree": 0}, "mean_difference": -0.224, "mean_absolute_difference_as_percent_of_the_mean_size": 10.8, "mean_absolute_difference_in_changes_between_members_as_percent_of_their_mean_size": 9.4}, "TASK against r²SCAN+rVV10": {"on_each_member's_sign": {"agree": 5, "disagree": 0}, "on_each_pair's_order": {"agree": 8, "disagree": 0}, "mean_difference": 0.496, "mean_absolute_difference_as_percent_of_the_mean_size": 24.0, "mean_absolute_difference_in_changes_between_members_as_percent_of_their_mean_size": 12.8}}}, {"quantity": "the upward polarisation in the film's middle, as a share of the bulk's at the same strain, after relaxing from the upward state", "methods_and_checks": ["Each is a shorted, periodic stack at 0 K, relaxed in r²SCAN+rVV10 in VASP from one domain, with interfaces that the learned potential PET-MAD proposed. The other methods are single points on that structure. The electrodes are strained onto the film, by amounts and in cells that can differ between members. An alloy is one ordered arrangement. A stack with an electrode of pure Fe, Co or Ni has collinear spin, and any other has no spin, even if it's magnetic. The barriers' changes on switching also miss our mark. Eight are a mean of 0.7 eV (130%) from measured ones, which is worse than guessing no change. SrRuO₃'s screening length on BaTiO₃ is 2.1 and 3.4 times two measured ones. An electrode twice as thick moved two stacks' changes by 0.05 eV (14 and 10%). Faces of nearly the same energy can have very different barriers, and the search can miss a lower one. Between HfO₂, Hf₀.₅Zr₀.₅O₂ and ZrO₂ on one electrode, beyond the usual shift between those films, 30% of the barriers differed by over 0.25 eV (14% of their mean), and the worst by 2.5 eV, which can reverse the change on switching. So such a difference may come from the face that was found, and not from the film or electrode."], "members": [{"member": "1/3 N removed for each outermost cation", "note": "It has doubts on a band edge that may pin a lower method.", "r²SCAN+rVV10": 0.91}, {"member": "no change", "r²SCAN+rVV10": 1.02}, {"member": "1/3 N added for each outermost cation", "r²SCAN+rVV10": 1.01}, {"member": "2/3 N added for each outermost cation", "note": "It has doubts on a distorted electrode.", "r²SCAN+rVV10": 1.01}, {"member": "1 N added for each outermost cation", "r²SCAN+rVV10": 0.99}]}, {"quantity": "the downward polarisation in the film's middle, as a share of the bulk's at the same strain, after relaxing from the downward state", "methods_and_checks": ["Each is a shorted, periodic stack at 0 K, relaxed in r²SCAN+rVV10 in VASP from one domain, with interfaces that the learned potential PET-MAD proposed. The other methods are single points on that structure. The electrodes are strained onto the film, by amounts and in cells that can differ between members. An alloy is one ordered arrangement. A stack with an electrode of pure Fe, Co or Ni has collinear spin, and any other has no spin, even if it's magnetic. The barriers' changes on switching also miss our mark. Eight are a mean of 0.7 eV (130%) from measured ones, which is worse than guessing no change. SrRuO₃'s screening length on BaTiO₃ is 2.1 and 3.4 times two measured ones. An electrode twice as thick moved two stacks' changes by 0.05 eV (14 and 10%). Faces of nearly the same energy can have very different barriers, and the search can miss a lower one. Between HfO₂, Hf₀.₅Zr₀.₅O₂ and ZrO₂ on one electrode, beyond the usual shift between those films, 30% of the barriers differed by over 0.25 eV (14% of their mean), and the worst by 2.5 eV, which can reverse the change on switching. So such a difference may come from the face that was found, and not from the film or electrode."], "members": [{"member": "1/3 N removed for each outermost cation", "note": "It has doubts on a band edge that may pin a lower method.", "r²SCAN+rVV10": 1.03}, {"member": "1/3 N added for each outermost cation"}, {"member": "2/3 N added for each outermost cation", "note": "It has doubts on a distorted electrode.", "r²SCAN+rVV10": 0.99}, {"member": "1 N added for each outermost cation", "r²SCAN+rVV10": 0.99}]}, {"quantity": "the top electrode's electron barrier with the polarisation pointing away from it, less that with it pointing towards it, in eV", "methods_and_checks": ["Each is a shorted, periodic stack at 0 K, relaxed in r²SCAN+rVV10 in VASP from one domain, with interfaces that the learned potential PET-MAD proposed. The other methods are single points on that structure. The electrodes are strained onto the film, by amounts and in cells that can differ between members. An alloy is one ordered arrangement. A stack with an electrode of pure Fe, Co or Ni has collinear spin, and any other has no spin, even if it's magnetic. A barrier is the distance from the Fermi level to the film's band edge, extrapolated to its outermost cations along the straight line of the electrostatic potential at its middle's atoms, whose slope is the field. In a polar (001) fluorite that line is fitted with a tail from each face, which falls to 31% a plane, so its field is the one that the middle would have without the faces' distortions. A cubic electrode on a perovskite starts from one registry in both polarities, and otherwise each polarity has its own lowest interfaces. A change in their bonding can outweigh the imperfect screening, and reverse the sign. The barriers' changes on switching also miss our mark. Eight are a mean of 0.7 eV (130%) from measured ones, which is worse than guessing no change. SrRuO₃'s screening length on BaTiO₃ is 2.1 and 3.4 times two measured ones. An electrode twice as thick moved two stacks' changes by 0.05 eV (14 and 10%). Faces of nearly the same energy can have very different barriers, and the search can miss a lower one. Between HfO₂, Hf₀.₅Zr₀.₅O₂ and ZrO₂ on one electrode, beyond the usual shift between those films, 30% of the barriers differed by over 0.25 eV (14% of their mean), and the worst by 2.5 eV, which can reverse the change on switching. So such a difference may come from the face that was found, and not from the film or electrode."], "members": [{"member": "1/3 N removed for each outermost cation", "note": "It has doubts on a band edge that may pin a lower method.", "r²SCAN+rVV10": 1.31, "PBEsol": 1.21, "LDA": 1.24, "RPBE": 1.26, "TASK": 1.45}, {"member": "no change", "r²SCAN+rVV10": -0.35, "PBEsol": -0.33, "RPBE": -0.33, "TASK": -0.37}, {"member": "1/3 N added for each outermost cation"}, {"member": "2/3 N added for each outermost cation", "note": "It has doubts on a distorted electrode."}, {"member": "1 N added for each outermost cation"}]}, {"quantity": "the top electrode's effective screening length, in Å", "methods_and_checks": ["Each is a shorted, periodic stack at 0 K, relaxed in r²SCAN+rVV10 in VASP from one domain, with interfaces that the learned potential PET-MAD proposed. The other methods are single points on that structure. The electrodes are strained onto the film, by amounts and in cells that can differ between members. An alloy is one ordered arrangement. A stack with an electrode of pure Fe, Co or Ni has collinear spin, and any other has no spin, even if it's magnetic. A barrier is the distance from the Fermi level to the film's band edge, extrapolated to its outermost cations along the straight line of the electrostatic potential at its middle's atoms, whose slope is the field. In a polar (001) fluorite that line is fitted with a tail from each face, which falls to 31% a plane, so its field is the one that the middle would have without the faces' distortions. The effective screening length is ε₀ times the barrier's change on switching, over the displacement field's. A cubic electrode on a perovskite starts from one registry in both polarities, and otherwise each polarity has its own lowest interfaces. A change in their bonding can outweigh the imperfect screening, and reverse the sign. The barriers' changes on switching also miss our mark. Eight are a mean of 0.7 eV (130%) from measured ones, which is worse than guessing no change. SrRuO₃'s screening length on BaTiO₃ is 2.1 and 3.4 times two measured ones. An electrode twice as thick moved two stacks' changes by 0.05 eV (14 and 10%). Faces of nearly the same energy can have very different barriers, and the search can miss a lower one. Between HfO₂, Hf₀.₅Zr₀.₅O₂ and ZrO₂ on one electrode, beyond the usual shift between those films, 30% of the barriers differed by over 0.25 eV (14% of their mean), and the worst by 2.5 eV, which can reverse the change on switching. So such a difference may come from the face that was found, and not from the film or electrode."], "members": [{"member": "1/3 N removed for each outermost cation", "note": "It has doubts on a band edge that may pin a lower method.", "r²SCAN+rVV10": 0.057}, {"member": "no change", "r²SCAN+rVV10": -0.014}, {"member": "1/3 N added for each outermost cation"}, {"member": "2/3 N added for each outermost cation", "note": "It has doubts on a distorted electrode."}, {"member": "1 N added for each outermost cation"}]}, {"quantity": "the built-in voltage, as the top's electron barrier less the bottom's at no displacement field, in V", "methods_and_checks": ["Each is a shorted, periodic stack at 0 K, relaxed in r²SCAN+rVV10 in VASP from one domain, with interfaces that the learned potential PET-MAD proposed. The other methods are single points on that structure. The electrodes are strained onto the film, by amounts and in cells that can differ between members. An alloy is one ordered arrangement. A stack with an electrode of pure Fe, Co or Ni has collinear spin, and any other has no spin, even if it's magnetic. A barrier is the distance from the Fermi level to the film's band edge, extrapolated to its outermost cations along the straight line of the electrostatic potential at its middle's atoms, whose slope is the field. In a polar (001) fluorite that line is fitted with a tail from each face, which falls to 31% a plane, so its field is the one that the middle would have without the faces' distortions. The four built-in voltages that we checked against measurements were a mean of 1.3 V (about 190%) off, and two had the wrong sign. Faces of nearly the same energy can have very different barriers, and the search can miss a lower one. Between HfO₂, Hf₀.₅Zr₀.₅O₂ and ZrO₂ on one electrode, beyond the usual shift between those films, 30% of the barriers differed by over 0.25 eV (14% of their mean), and the worst by 2.5 eV, which can reverse the change on switching. So such a difference may come from the face that was found, and not from the film or electrode."], "members": [{"member": "1/3 N removed for each outermost cation", "note": "It has doubts on a band edge that may pin a lower method.", "r²SCAN+rVV10": -0.99, "PBEsol": -0.91, "LDA": -0.92, "RPBE": -0.92, "TASK": -1.13}, {"member": "1/3 N added for each outermost cation"}, {"member": "2/3 N added for each outermost cation", "note": "It has doubts on a distorted electrode."}, {"member": "1 N added for each outermost cation"}]}, {"quantity": "the energy polarised upwards less downwards, in J/m²", "methods_and_checks": ["Each is a shorted, periodic stack at 0 K, relaxed in r²SCAN+rVV10 in VASP from one domain, with interfaces that the learned potential PET-MAD proposed. The other methods are single points on that structure. The electrodes are strained onto the film, by amounts and in cells that can differ between members. An alloy is one ordered arrangement. A stack with an electrode of pure Fe, Co or Ni has collinear spin, and any other has no spin, even if it's magnetic. These energies have no measured values to be checked against. Faces of nearly the same energy can have very different barriers, and the search can miss a lower one. Between HfO₂, Hf₀.₅Zr₀.₅O₂ and ZrO₂ on one electrode, beyond the usual shift between those films, 30% of the barriers differed by over 0.25 eV (14% of their mean), and the worst by 2.5 eV, which can reverse the change on switching. So such a difference may come from the face that was found, and not from the film or electrode."], "members": [{"member": "1/3 N removed for each outermost cation", "note": "It has doubts on a band edge that may pin a lower method.", "LDA": 0.43, "RPBE": 0.62}, {"member": "1/3 N added for each outermost cation", "r²SCAN+rVV10": -0.39, "PBEsol": -0.26, "LDA": -0.26, "RPBE": -0.26}, {"member": "2/3 N added for each outermost cation", "note": "It has doubts on a distorted electrode.", "r²SCAN+rVV10": -0.72, "PBEsol": -0.64, "LDA": -0.67, "RPBE": -0.45}, {"member": "1 N added for each outermost cation", "r²SCAN+rVV10": -1.37, "PBEsol": -1.26, "LDA": -1.5, "RPBE": -0.62}]}, {"quantity": "the energy of the change, with the film polarised upwards, in eV for each atom or OH added, removed or replaced, against the gases' molecules", "methods_and_checks": ["Each is a shorted, periodic stack at 0 K, relaxed in r²SCAN+rVV10 in VASP from one domain, with interfaces that the learned potential PET-MAD proposed. The other methods are single points on that structure. The electrodes are strained onto the film, by amounts and in cells that can differ between members. An alloy is one ordered arrangement. A stack with an electrode of pure Fe, Co or Ni has collinear spin, and any other has no spin, even if it's magnetic. These energies have no measured values to be checked against. Faces of nearly the same energy can have very different barriers, and the search can miss a lower one. Between HfO₂, Hf₀.₅Zr₀.₅O₂ and ZrO₂ on one electrode, beyond the usual shift between those films, 30% of the barriers differed by over 0.25 eV (14% of their mean), and the worst by 2.5 eV, which can reverse the change on switching. So such a difference may come from the face that was found, and not from the film or electrode."], "members": [{"member": "1/3 N removed for each outermost cation", "note": "It has doubts on a band edge that may pin a lower method.", "r²SCAN+rVV10": 2.31, "PBEsol": 1.93, "LDA": 2.17, "RPBE": 1.68}, {"member": "1/3 N added for each outermost cation", "PBEsol": 0.17, "LDA": -0.18, "RPBE": 0.76}, {"member": "2/3 N added for each outermost cation", "note": "It has doubts on a distorted electrode.", "r²SCAN+rVV10": 0.53, "LDA": 0.15, "RPBE": 1.15}, {"member": "1 N added for each outermost cation", "r²SCAN+rVV10": 0.65, "PBEsol": 0.59, "RPBE": 1.19}]}, {"quantity": "the energy of the change, with the film polarised downwards, in eV for each atom or OH added, removed or replaced, against the gases' molecules", "methods_and_checks": ["Each is a shorted, periodic stack at 0 K, relaxed in r²SCAN+rVV10 in VASP from one domain, with interfaces that the learned potential PET-MAD proposed. The other methods are single points on that structure. The electrodes are strained onto the film, by amounts and in cells that can differ between members. An alloy is one ordered arrangement. A stack with an electrode of pure Fe, Co or Ni has collinear spin, and any other has no spin, even if it's magnetic. These energies have no measured values to be checked against. Faces of nearly the same energy can have very different barriers, and the search can miss a lower one. Between HfO₂, Hf₀.₅Zr₀.₅O₂ and ZrO₂ on one electrode, beyond the usual shift between those films, 30% of the barriers differed by over 0.25 eV (14% of their mean), and the worst by 2.5 eV, which can reverse the change on switching. So such a difference may come from the face that was found, and not from the film or electrode."], "members": [{"member": "1/3 N removed for each outermost cation", "note": "It has doubts on a band edge that may pin a lower method.", "r²SCAN+rVV10": 1.3, "PBEsol": 1.09, "LDA": 1.43, "RPBE": 0.61}, {"member": "1/3 N added for each outermost cation", "r²SCAN+rVV10": 0.8, "PBEsol": 0.62, "LDA": 0.26, "RPBE": 1.21}, {"member": "2/3 N added for each outermost cation", "note": "It has doubts on a distorted electrode.", "r²SCAN+rVV10": 1.16, "PBEsol": 1.05, "LDA": 0.73, "RPBE": 1.55}, {"member": "1 N added for each outermost cation", "r²SCAN+rVV10": 1.44, "PBEsol": 1.32, "LDA": 1.11, "RPBE": 1.54}], "agreement": {"all methods": {"on_each_member's_sign": {"agree": 4, "disagree": 0}}, "PBEsol against r²SCAN+rVV10": {"on_each_member's_sign": {"agree": 4, "disagree": 0}, "on_each_pair's_order": {"agree": 5, "disagree": 0}, "mean_difference": -0.155, "mean_absolute_difference_as_percent_of_the_mean_size": 13.2, "mean_absolute_difference_in_changes_between_members_as_percent_of_their_mean_size": 17.5}, "LDA against r²SCAN+rVV10": {"on_each_member's_sign": {"agree": 4, "disagree": 0}, "on_each_pair's_order": {"agree": 5}, "mean_difference": -0.292, "mean_absolute_difference_as_percent_of_the_mean_size": 30.4, "mean_absolute_difference_in_changes_between_members_as_percent_of_their_mean_size": 102.4}, "RPBE against r²SCAN+rVV10": {"on_each_member's_sign": {"agree": 4, "disagree": 0}, "mean_difference": 0.0525, "mean_absolute_difference_as_percent_of_the_mean_size": 33.8, "mean_absolute_difference_in_changes_between_members_as_percent_of_their_mean_size": 174.3}}}]}